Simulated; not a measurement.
{"formula": "BaPdAsO6", "space_group": "P312", "property": "plasma frequency and Fermi velocity", "method": {"name": "r²SCAN", "program": "The DFT code and BoltzTraP2 26.3.1", "known_error": "In our tests on 28 metals, its plasma frequencies missed the measured ones by 13% in the median and were mostly too high, most of all in the magnets Fe and FeSn, at 1.7 and 2.6 times the measured."}, "notes": ["BoltzTraP2 interpolated the bands from 522 irreducible k-points. The sums over the Fermi surface are at 300 K, without spin–orbit coupling. The plasma frequency is Drude's, unscreened. All electrons are taken to have one mean free path λ, which isn't calculated. Correlations that make electrons heavier are left out.", "These are the figures of the magnetic order that is given, and can change much with that order.", "The remaining notes are on the crystal's structure and ground state.", "Without a U, r²SCAN can turn an insulating oxide or halide with moments into a metal.", "r²SCAN can give a metal moments that are too large, or that the real one lacks, and can choose the wrong order."], "caution": "Some of these results are doubtful; see the notes after them.", "structure": {"cell": {"a": 5.057, "c": 5.841}, "sites": [["Ba", "1a", 0, 0, 0], ["Pd", "1d", "1/3", "2/3", 0.5], ["As", "1f", "2/3", "1/3", 0.5], ["O", "6l", 0.3905, 0.0204, 0.6817]], "relaxed_in": "r²SCAN", "starting_structure": "a calculated one from the Alexandria database"}, "values": {"plasma_frequency_eV": 0.48, "rms_fermi_velocity_1e5_m_per_s": 0.8, "resistivity_times_mean_free_path_1e-16_ohm_m2": 183, "lowest_plasma_frequency_eV": 0.37, "highest_plasma_frequency_eV": 0.53, "resistivity_times_mean_free_path_along_best_axis_1e-16_ohm_m2": 164, "resistivity_times_mean_free_path_along_worst_axis_1e-16_ohm_m2": 237, "spin_polarisation_of_current_percent": -98}, "ground_state": {"method": "r²SCAN", "program": "dft", "energy_above_hull_meV_per_atom": 111, "magnetic_order": "ferromagnetic", "kind_of_order_is_decided_in_this_method": false}, "notes_on_the_results": {"notes": ["The plasma frequency is 0.53 eV in the ab plane and 0.37 along c, with a root mean square of 0.48.", "The resistivity times λ is 164 × 10⁻¹⁶ Ω m² in the ab plane and 237 along c, with a harmonic mean of 183.", "The mean plasma frequency is 0.04 eV for the majority spin and 0.48 eV for the minority spin, which add in squares. In these sums the two spins have 0.00 and 0.20 states per eV and atom. With one relaxation time, the current's spin polarisation is 98%, in favour of the minority spin.", "In this method it has few carriers, whose number rests on a slight overlap of the bands, so these figures are only rough.", "The remaining notes are on the crystal's structure and ground state.", "The magnetic order is undecided, since the lowest states are too close to rank with confidence.", "The Pd ions lie on a symmetry axis and, by a rough count from the net moment, may have their d level partly filled. Uniform strains that split it led to no clearly lower state, but no run started from a Jahn–Teller distortion that alternates from ion to ion. So r²SCAN could have missed a gap that needs such a distortion, or an order of the orbitals or charges."]}, "run_times": {"this_property": ["r²SCAN single point with band energies, 5 runs (9 atoms, 10×10×10 k-mesh, spin-polarised): from 19 s (bands at 81 k-points) to 36 s (bands at 320 k-points) on 16 vCPUs (AMD EPYC), summing to 2.3 min.", "BoltzTraP2, band interpolation and Boltzmann transport, 3 runs (9 atoms, 5 bands): from 5 s (81 irreducible k-points) to 6 s (522 irreducible k-points) on 4 vCPUs (AMD EPYC), summing to 16 s.", "Together these used 38 vCPU-minutes."]}}